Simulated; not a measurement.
{"formula": "Sr3Zn2", "space_group": "R-3c", "property": "Bader charges", "method": {"name": "r²SCAN, with Bader's analysis of the density", "program": "our DFT code", "known_error": "In our tests on over 100 crystals, our DFT code's and VASP's mean charges of an element differed by 0.01 e in the median, and by about 0.3 e at most, in perchlorates, where our DFT code's match a calculation with all the electrons."}, "notes": ["A Bader charge is not an oxidation state: in a salt it's usually smaller, and in an alloy it also counts how the atoms share the space.", "Our own script averages the atoms' charges, and gives any maximum of the density on a bond between two like atoms of a non-metal or metalloid to those atoms."], "caution": "Some of these results are doubtful; see the notes after them.", "structure": {"cell": {"a": 7.921, "c": 20.841}, "sites": [["Sr", "18e", 0.3836, 0, 0.25], ["Zn", "12c", 0, 0, 0.1914]], "relaxed_in": "r²SCAN", "starting_structure": "a calculated one from the Alexandria database"}, "values": {"mean_charges_e": null}, "ground_state": {"method": "r²SCAN", "program": "our DFT code", "energy_above_hull_meV_per_atom": 56, "magnetic_order": "ferromagnetic"}, "notes_on_the_results": {"notes": ["A run for this analysis departs from the ground state's: a moment differs by 0.27 μB. So one of the two isn't converged, or they are in different states. For that reason its figures, which follow, don't count as the crystal's values.", "Bader charges, in e, as each element's mean: Sr +1.14 and Zn −1.71.", "The atoms' regions have mean volumes, in Å³, of: Sr 28.6 and Zn 51.5.", "The remaining notes are on the crystal's structure and ground state.", "Another structure of this formula, one built by analogy with a form of Sr₃Hg₂, in space group P4/mbm, lies 30 meV per atom below the crystal.", "DFT often gives a metal weak moments that the real one lacks, so this one's may not be real."]}, "run_times": {"this_property": ["Our DFT code, r²SCAN single point with Bader charges (10 atoms, 320 k-points, spin-polarised): 2.3 min on 16 vCPUs (Intel Xeon)."]}}